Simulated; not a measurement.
{"material": "amorphous Sn₆₄In₃₆ oxide", "nominal_atomic_percent": {"In": 12.77, "O": 64.54, "Sn": 22.7}, "how_its_cells_were_made": "The learned potential PET-MAD-S 1.6 cooled 6 melts of about 100 atoms (starting temperature 3400 to 3800 K) at 74 to 250 K/ps, with its pressure corrected to DFT's, to 45% of their starting temperature, and then to 300 K in a few ps. VASP, in r²SCAN+rVV10 without spin, then relaxed each glass's atoms and volume at 0 K. Springs kept the hot anions from pairing. So fast a quench leaves more disorder than a real glass has, and the composition may really crystallise or unmix.", "cell": "Number 1 of 6. One cell's values scatter about the glass's.", "atoms_in_the_cell": {"In": 12, "O": 62, "Sn": 22}, "structure": {"method": "A learned potential's quench, last relaxed in r²SCAN+rVV10 by our DFT code.", "cubic_cell_side_angstrom": 10.874, "positions_angstrom": {"In": [[2.57, 10.14, 0.73], [10.76, 4.25, 1.33], [4.99, 4.87, 10.71], [6.75, 10.36, 8.28], [9.16, 1.63, 7.21], [2.41, 6.24, 0.07], [9.24, 1.01, 10.71], [1.0, 7.56, 7.39], [2.59, 2.67, 0.48], [4.18, 10.19, 3.41], [5.23, 2.99, 3.01], [6.97, 6.9, 5.98]], "O": [[9.94, 8.03, 2.41], [8.11, 8.24, 4.63], [2.62, 6.5, 6.53], [1.78, 1.04, 1.42], [6.35, 3.28, 4.83], [7.05, 5.01, 10.08], [2.67, 1.16, 6.98], [5.99, 5.02, 6.91], [7.37, 2.15, 10.75], [1.33, 4.45, 5.0], [1.12, 3.27, 2.62], [3.26, 4.5, 1.26], [3.21, 9.51, 5.16], [9.51, 4.02, 10.61], [7.45, 2.81, 2.53], [1.8, 9.6, 7.38], [7.8, 8.87, 7.07], [2.02, 9.75, 2.87], [7.1, 8.71, 9.71], [1.58, 8.23, 0.82], [5.3, 3.31, 9.14], [5.36, 0.93, 3.9], [7.07, 2.31, 7.27], [1.3, 7.12, 9.44], [4.51, 10.34, 1.33], [9.41, 2.99, 5.16], [3.77, 5.73, 9.28], [0.08, 8.52, 5.54], [10.79, 1.77, 9.29], [8.52, 0.38, 8.8], [9.11, 3.65, 7.9], [4.99, 8.25, 3.62], [4.39, 6.85, 0.8], [8.08, 0.4, 5.66], [1.08, 5.92, 1.94], [3.65, 3.54, 7.03], [0.66, 3.04, 7.09], [8.93, 5.0, 2.28], [6.92, 5.9, 3.98], [10.21, 8.59, 8.33], [9.28, 7.36, 10.55], [10.52, 10.58, 4.05], [0.04, 5.58, 7.66], [7.27, 7.5, 1.86], [9.27, 5.61, 4.84], [4.7, 2.29, 1.09], [1.35, 10.15, 9.94], [5.27, 0.37, 9.51], [5.28, 0.45, 6.94], [9.96, 1.95, 1.59], [1.3, 4.21, 10.41], [8.08, 6.11, 7.61], [7.4, 10.62, 1.1], [10.68, 0.25, 6.76], [5.02, 7.33, 6.46], [9.82, 9.88, 0.34], [6.01, 4.76, 1.7], [2.77, 1.62, 9.53], [3.43, 3.25, 4.04], [4.13, 5.79, 3.81], [1.66, 1.22, 4.57], [1.92, 6.99, 4.08]], "Sn": [[0.99, 8.01, 2.73], [8.64, 6.86, 3.27], [10.85, 3.85, 8.97], [4.14, 5.51, 7.38], [2.37, 4.85, 3.25], [2.3, 2.78, 5.73], [4.31, 1.8, 8.24], [6.36, 1.42, 5.57], [5.87, 0.81, 0.47], [1.34, 10.26, 5.48], [9.23, 9.63, 5.56], [0.14, 8.55, 10.22], [8.1, 8.83, 0.63], [5.46, 6.64, 2.47], [3.64, 7.52, 5.02], [7.75, 3.9, 0.81], [1.28, 0.5, 8.37], [8.49, 7.67, 8.66], [8.07, 3.98, 4.04], [7.11, 4.08, 8.26], [0.44, 1.27, 2.9], [10.48, 4.5, 6.04]]}}, "density": {"method": "The volume that VASP's r²SCAN+rVV10 gave after the learned potential's quench.", "known_error": "It was 4% from the measured density (root mean square) in 45 oxide glasses and dense films.", "g_per_cm3": 6.43}, "thermal_conductivity": {"method": "Calculated by the harmonic theory of Allen and Feldman, in r²SCAN+rVV10 without spin, by our plane-wave PAW DFT code. That relaxed the cell's atoms again at its volume, to 0.003 eV/Å, and found its force constants by perturbation theory, at 500 eV and Γ. They were interpolated to 4×4×4 wavevectors, with the long-ranged forces of the Born charges. A mode's diffusivity sums its couplings to the others by the heat flux, and we gave that sum's delta function a Gaussian's standard deviation of 1.1 meV, which is four spacings of the lower half of the modes. The modes have Bose–Einstein statistics, and the structure is frozen at every temperature. Anharmonicity, the long free paths of sound waves, any electrons' heat and a film's interfaces are left out.", "known_error": "It usually reads low, and it failed its check on films. For about 55 bulk oxide glasses at room temperature, it gave a median 0.8 of the measured value, and 0.65 to 1.1 for eight in ten. About a quarter of those were measured as diffusivities, which we multiplied by our own heat capacities. For 19 oxide and nitride films the median was 0.8 too, but that range was 0.5 to 1.6, and it predicted the changes between one laboratory's films no better than assuming none. In–Zn and In–Ga–Zn oxides read 0.45 to 0.75, and no oxide of Hf or Zr could be checked. Other temperatures are nearly unchecked, and the cold values can be much lower still, as Si₃N₄'s was at 100 K.", "at_300_k_w_per_m_k": 0.766, "along_x_y_and_z_at_300_k_w_per_m_k": [0.8, 0.685, 0.812], "by_temperature_w_per_m_k": {"100 K": 0.408, "150 K": 0.547, "200 K": 0.646, "250 K": 0.716, "300 K": 0.766, "400 K": 0.826, "500 K": 0.859, "600 K": 0.879}}, "dielectric_response": {"method": "Perturbation theory in r²SCAN+rVV10 by our DFT code, on a shifted 2×2×2 mesh, with the ions' part from the harmonic modes at Γ. One soft mode can dominate that part in a cell.", "known_error": "These weren't themselves checked against measurements. In 356 oxide cells both constants were a median 2% above those of a method in VASP, whose static constant erred by about 25% against measured oxides. That one was 1.6 to 1.8 times too high for five of nine films with much La or Zr, and only 0.4 to 0.6 of the four highest measured constants, those of Nb₂O₅, SrTa₂O₆, LaLuO₃ and a bismuth borate.", "electronic_dielectric_constant": 4.24, "static_dielectric_constant": 14.5, "mean_born_charges_e": {"In": 3.3, "O": -2.07, "Sn": 4.02}}, "notes_on_the_results": {"remarks": ["2 of the 6 melts showed Bragg peaks at first, and ended amorphous only when cooled again, faster."]}, "run_times": ["r²SCAN+rVV10 relaxation, perturbation theory with a field and Allen–Feldman sums in our DFT code (96 atoms): 628 s on 16 vCPUs (AMD EPYC)."]}